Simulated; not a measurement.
{"formula": "Hf2ZrPt9", "space_group": "P4/mmm", "property": "orbital make-up of the electronic states", "method": {"name": "r²SCAN, with Löwdin's projections of the states", "program": "our DFT code", "known_error": "In our tests on 61 crystals, our DFT code and VASP agreed within 0.05 eV on a centre and 1 point on a share nine times in ten, but another choice of orbitals often changes a share by 10 to 60% of itself, and typically moves a centre by 0.1 eV, or by 0.3 for an early metal's d and 0.7 for a metal's p."}, "notes": ["Our DFT code projects the states on free atoms' orbitals, made orthogonal by Löwdin's method, and our own script averages over energy, so counts and shares are approximate.", "A shell's centre is the mean energy of the middle 80% of its filled states, over all its element's atoms, and its marks are the means around their 10% and 90% points. Its count includes its share of the bonds, so a formally empty shell has one too.", "Energies are from the Fermi level, and states are counted down to −12 eV, or −17 for Hf 5d and Zr 4d. A shell may have gaps between its marks, so its centre is a mean and needn't be a level. Weight in a distant band can pull a mark far out, and the centre too.", "Densities of states are of both spins, and are converged to about 5%, except beside narrow peaks and in dips. Those at the Fermi level are averaged over about 0.1 eV, so beside a steep edge they take in its tail.", "These states are calculated without spin–orbit coupling, which would split Hf 5d and Pt 5d."], "caution": "Some of these results are doubtful; see the notes after them.", "structure": {"cell": {"a": 4.012, "c": 12.035}, "sites": [["Hf", "2g", 0, 0, 0.3336], ["Zr", "1a", 0, 0, 0], ["Pt", "1c", 0.5, 0.5, 0], ["Pt", "2e", 0, 0.5, 0.5], ["Pt", "2h", 0.5, 0.5, 0.3339], ["Pt", "4i", 0, 0.5, 0.1676]], "relaxed_in": "r²SCAN", "starting_structure": "a calculated one from the Alexandria database"}, "values": {"filled_shells": {"Hf 5d": {"electrons_per_atom": 2.9, "centre_eV": -4.78, "lower_mark_eV": -7.3, "upper_mark_eV": -2.1}, "Zr 4d": {"electrons_per_atom": 2.9, "centre_eV": -4.65, "lower_mark_eV": -7.2, "upper_mark_eV": -2.0}, "Pt 5d": {"electrons_per_atom": 8.9, "centre_eV": -4.48, "lower_mark_eV": -6.8, "upper_mark_eV": -2.1}}, "states_at_the_fermi_level_per_eV_per_atom": 0.053, "mean_states_per_eV_per_atom_in_ranges_from_the_fermi_level": {"−1.5 to 0 eV": 0.28, "−0.3 to 0 eV": 0.039, "0 to 0.3 eV": 0.15, "0 to 1.5 eV": 1.07}, "shares_at_the_fermi_level_percent": {"Pt 5d": 27, "Hf 5d": 10, "Zr 4d": 7, "the rest": 55}, "states_at_the_fermi_level_per_eV_per_atom_of_its_element": {"Hf 5d": 0.033, "Zr 4d": 0.046, "Pt 5d": 0.019}}, "ground_state": {"method": "r²SCAN", "program": "our DFT code", "energy_above_hull_meV_per_atom": 8, "magnetic_order": "none"}, "notes_on_the_results": {"notes": ["Within 1.5 eV of the Fermi level the density of states, per eV and atom and averaged over about 0.1 eV, is highest (1.53) at +0.70 eV. Within 1.5 eV of the Fermi level it is lowest (0.027) at −0.45 eV.", "The rest of the states lies in shells that aren't named, such as most elements' outer s, or in no orbital, as between the atoms. At the Fermi level it is so large that the named shells are a poor description. Most metals' empty p shells aren't projected on, so their neighbours' counts and shares take in part of that weight."]}, "run_times": {"this_property": ["Our DFT code, r²SCAN single point with density of states (12 atoms, 243 k-points, 1,536-point k-mesh for the density of states): 25 s on 16 vCPUs (AMD EPYC)."]}}